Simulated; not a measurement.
{"series": "recombinative desorption, as the crystal changes (reaction: H* + H* → H₂(g); face: (111)A-2×2; cover of the other sites: none; site: two bonded surface atoms)", "what_changes": "the crystal", "about": "These values are gathered from the members' own records, and the series may have further members that aren't given here. A pair of members is compared in the methods that have both. The methods disagree on it if two put it in opposite orders, each by more than any stated margin, and it's otherwise too close to tell if one is within that margin. Signs are counted likewise. A percentage is null where the mean size is within the margin. Agreement between methods doesn't show that they're right.", "quantities": [{"quantity": "the barrier from the lowest earlier minimum on the surface to the saddle, in eV", "methods_and_checks": ["Plane-wave PAW DFT on slabs in the DFT code, with no zero-point terms. A learned potential proposed the structures, r²SCAN+rVV10 converged them, and any other method is a single point on those. This sort of step missed our check against measurements. Against 6 measured barriers to the desorption of H₂ from Si, Ge and diamond, and of HCl and HBr from Ge, with zero-point terms added and the lowest of our mechanisms for each, r²SCAN+rVV10 was off by 0.33 eV on average (15% of their mean size), and too high in 4. On the same structures the error was 0.34 eV (15%) in HSE06-D3(BJ), 0.43 eV (19%) in rev-vdW-DF2, 0.49 eV (21%) in RPBE. Of 8 differences over 0.3 eV between those cases, r²SCAN+rVV10 had the right sign in 8, and was off by 0.63 eV (39%) on average. Most of the references rest on desorption peaks with an assumed prefactor, and are uncertain by about 15%. The largest misses, on diamond, are each for one mechanism. RPBE has no dispersion term, so can put a state that dispersion binds, as it does a large adsorbed molecule, far too high. The methods' agreement is therefore also counted without it."], "members": [{"member": "GaAs, at two bonded surface atoms (Ga–H and As–H)", "note": "Its own record lists a doubt.", "r²SCAN+rVV10": 1.32, "HSE06-D3(BJ)": 1.37, "rev-vdW-DF2": 1.18, "RPBE": 1.23, "ωB97M-V": 1.58}, {"member": "InP, at two bonded surface atoms (In–H and P–H)", "note": "Its own record lists a doubt.", "r²SCAN+rVV10": 1.58, "HSE06-D3(BJ)": 1.67, "rev-vdW-DF2": 1.48, "RPBE": 1.55, "ωB97M-V": 1.89}], "agreement": {"margin": 0.03, "all methods but RPBE": {"on_each_member's_sign": {"agree": 2, "disagree": 0}, "on_each_pair's_order": {"agree": 1, "disagree": 0}}, "all methods": {"on_each_member's_sign": {"agree": 2, "disagree": 0}, "on_each_pair's_order": {"agree": 1, "disagree": 0}}, "HSE06-D3(BJ) against r²SCAN+rVV10": {"on_each_member's_sign": {"agree": 2, "disagree": 0}, "on_each_pair's_order": {"agree": 1, "disagree": 0}, "mean_difference": 0.07, "mean_absolute_difference_as_percent_of_the_mean_size": 4.8, "mean_absolute_difference_in_changes_between_members_as_percent_of_their_mean_size": 15.4}, "rev-vdW-DF2 against r²SCAN+rVV10": {"on_each_member's_sign": {"agree": 2, "disagree": 0}, "on_each_pair's_order": {"agree": 1, "disagree": 0}, "mean_difference": -0.12, "mean_absolute_difference_as_percent_of_the_mean_size": 8.3, "mean_absolute_difference_in_changes_between_members_as_percent_of_their_mean_size": 15.4}, "ωB97M-V against r²SCAN+rVV10": {"on_each_member's_sign": {"agree": 2, "disagree": 0}, "on_each_pair's_order": {"agree": 1, "disagree": 0}, "mean_difference": 0.285, "mean_absolute_difference_as_percent_of_the_mean_size": 19.7, "mean_absolute_difference_in_changes_between_members_as_percent_of_their_mean_size": 19.2}, "RPBE against r²SCAN+rVV10": {"on_each_member's_sign": {"agree": 2, "disagree": 0}, "on_each_pair's_order": {"agree": 1, "disagree": 0}, "mean_difference": -0.06, "mean_absolute_difference_as_percent_of_the_mean_size": 4.1, "mean_absolute_difference_in_changes_between_members_as_percent_of_their_mean_size": 23.1}}}, {"quantity": "the largest rise on the whole way from the reactants to the products, any desorption included, in eV", "methods_and_checks": ["Plane-wave PAW DFT on slabs in the DFT code, with no zero-point terms. A learned potential proposed the structures, r²SCAN+rVV10 converged them, and any other method is a single point on those. This sort of step missed our check against measurements. Against 6 measured barriers to the desorption of H₂ from Si, Ge and diamond, and of HCl and HBr from Ge, with zero-point terms added and the lowest of our mechanisms for each, r²SCAN+rVV10 was off by 0.33 eV on average (15% of their mean size), and too high in 4. On the same structures the error was 0.34 eV (15%) in HSE06-D3(BJ), 0.43 eV (19%) in rev-vdW-DF2, 0.49 eV (21%) in RPBE. Of 8 differences over 0.3 eV between those cases, r²SCAN+rVV10 had the right sign in 8, and was off by 0.63 eV (39%) on average. Most of the references rest on desorption peaks with an assumed prefactor, and are uncertain by about 15%. The largest misses, on diamond, are each for one mechanism. RPBE has no dispersion term, so can put a state that dispersion binds, as it does a large adsorbed molecule, far too high. The methods' agreement is therefore also counted without it."], "members": [{"member": "GaAs, at two bonded surface atoms (Ga–H and As–H)", "note": "Its own record lists a doubt.", "r²SCAN+rVV10": 1.32, "HSE06-D3(BJ)": 1.37, "rev-vdW-DF2": 1.18, "RPBE": 1.23, "ωB97M-V": 1.58}, {"member": "InP, at two bonded surface atoms (In–H and P–H)", "note": "Its own record lists a doubt.", "r²SCAN+rVV10": 1.58, "HSE06-D3(BJ)": 1.67, "rev-vdW-DF2": 1.48, "RPBE": 1.55, "ωB97M-V": 1.89}], "agreement": {"margin": 0.03, "all methods but RPBE": {"on_each_member's_sign": {"agree": 2, "disagree": 0}, "on_each_pair's_order": {"agree": 1, "disagree": 0}}, "all methods": {"on_each_member's_sign": {"agree": 2, "disagree": 0}, "on_each_pair's_order": {"agree": 1, "disagree": 0}}, "HSE06-D3(BJ) against r²SCAN+rVV10": {"on_each_member's_sign": {"agree": 2, "disagree": 0}, "on_each_pair's_order": {"agree": 1, "disagree": 0}, "mean_difference": 0.07, "mean_absolute_difference_as_percent_of_the_mean_size": 4.8, "mean_absolute_difference_in_changes_between_members_as_percent_of_their_mean_size": 15.4}, "rev-vdW-DF2 against r²SCAN+rVV10": {"on_each_member's_sign": {"agree": 2, "disagree": 0}, "on_each_pair's_order": {"agree": 1, "disagree": 0}, "mean_difference": -0.12, "mean_absolute_difference_as_percent_of_the_mean_size": 8.3, "mean_absolute_difference_in_changes_between_members_as_percent_of_their_mean_size": 15.4}, "ωB97M-V against r²SCAN+rVV10": {"on_each_member's_sign": {"agree": 2, "disagree": 0}, "on_each_pair's_order": {"agree": 1, "disagree": 0}, "mean_difference": 0.285, "mean_absolute_difference_as_percent_of_the_mean_size": 19.7, "mean_absolute_difference_in_changes_between_members_as_percent_of_their_mean_size": 19.2}, "RPBE against r²SCAN+rVV10": {"on_each_member's_sign": {"agree": 2, "disagree": 0}, "on_each_pair's_order": {"agree": 1, "disagree": 0}, "mean_difference": -0.06, "mean_absolute_difference_as_percent_of_the_mean_size": 4.1, "mean_absolute_difference_in_changes_between_members_as_percent_of_their_mean_size": 23.1}}}, {"quantity": "the reaction energy, in eV", "methods_and_checks": ["Plane-wave PAW DFT on slabs in the DFT code, with no zero-point terms. A learned potential proposed the structures, r²SCAN+rVV10 converged them, and any other method is a single point on those. This sort of step missed our check against measurements. Against 6 measured barriers to the desorption of H₂ from Si, Ge and diamond, and of HCl and HBr from Ge, with zero-point terms added and the lowest of our mechanisms for each, r²SCAN+rVV10 was off by 0.33 eV on average (15% of their mean size), and too high in 4. On the same structures the error was 0.34 eV (15%) in HSE06-D3(BJ), 0.43 eV (19%) in rev-vdW-DF2, 0.49 eV (21%) in RPBE. Of 8 differences over 0.3 eV between those cases, r²SCAN+rVV10 had the right sign in 8, and was off by 0.63 eV (39%) on average. Most of the references rest on desorption peaks with an assumed prefactor, and are uncertain by about 15%. The largest misses, on diamond, are each for one mechanism. RPBE has no dispersion term, so can put a state that dispersion binds, as it does a large adsorbed molecule, far too high. The methods' agreement is therefore also counted without it."], "members": [{"member": "GaAs, at two bonded surface atoms (Ga–H and As–H)", "note": "Its own record lists a doubt.", "r²SCAN+rVV10": -0.1, "HSE06-D3(BJ)": -0.07, "rev-vdW-DF2": -0.33, "RPBE": -0.45, "ωB97M-V": -0.07}, {"member": "InP, at two bonded surface atoms (In–H and P–H)", "note": "Its own record lists a doubt.", "r²SCAN+rVV10": 0.13, "HSE06-D3(BJ)": 0.19, "rev-vdW-DF2": -0.04, "RPBE": -0.12, "ωB97M-V": 0.2}], "agreement": {"margin": 0.03, "all methods but RPBE": {"on_each_member's_sign": {"agree": 1, "disagree": 1}, "on_each_pair's_order": {"agree": 1, "disagree": 0}}, "all methods": {"on_each_member's_sign": {"agree": 1, "disagree": 1}, "on_each_pair's_order": {"agree": 1, "disagree": 0}}, "HSE06-D3(BJ) against r²SCAN+rVV10": {"on_each_member's_sign": {"agree": 2, "disagree": 0}, "on_each_pair's_order": {"agree": 1, "disagree": 0}, "mean_difference": 0.045, "mean_absolute_difference_as_percent_of_the_mean_size": 39.1, "mean_absolute_difference_in_changes_between_members_as_percent_of_their_mean_size": 13.0}, "rev-vdW-DF2 against r²SCAN+rVV10": {"on_each_member's_sign": {"agree": 1, "disagree": 1}, "on_each_pair's_order": {"agree": 1, "disagree": 0}, "mean_difference": -0.2, "mean_absolute_difference_as_percent_of_the_mean_size": 173.9, "mean_absolute_difference_in_changes_between_members_as_percent_of_their_mean_size": 26.1}, "ωB97M-V against r²SCAN+rVV10": {"on_each_member's_sign": {"agree": 2, "disagree": 0}, "on_each_pair's_order": {"agree": 1, "disagree": 0}, "mean_difference": 0.05, "mean_absolute_difference_as_percent_of_the_mean_size": 43.5, "mean_absolute_difference_in_changes_between_members_as_percent_of_their_mean_size": 17.4}, "RPBE against r²SCAN+rVV10": {"on_each_member's_sign": {"agree": 1, "disagree": 1}, "on_each_pair's_order": {"agree": 1, "disagree": 0}, "mean_difference": -0.3, "mean_absolute_difference_as_percent_of_the_mean_size": 260.9, "mean_absolute_difference_in_changes_between_members_as_percent_of_their_mean_size": 43.5}}}]}